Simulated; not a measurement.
{"formula": "Li7VN4", "space_group": "P4_2/nmc", "property": "Seebeck coefficient against doping and temperature", "of": {"carriers": "electrons"}, "method": {"name": "Boltzmann equation at a constant relaxation time, on HSE06's bands with spin–orbit coupling, as our own script fitted them to its levels and r²SCAN's", "program": "The DFT code and BoltzTraP2 26.3.1", "known_error": "In our only tests with gaps over 1 eV in r²SCAN, on three oxides and TiCoSb, whose gaps reach 2.2 eV, it fell short of all 14 measured coefficients, typically by a third."}, "notes": ["BoltzTraP2 interpolated the bands from 55 k-points that symmetry leaves distinct, and misses further points near the edges by about 1 meV.", "Each mass is that of one parabolic band with as many electrons and the same conductivity or Seebeck coefficient.", "The values without an axis are for grains of all orientations side by side.", "While one sign of carrier conducts, the coefficient depends on how the relaxation time changes with energy, and not on its length. The second set of values has scattering in proportion to the density of states, which in doped crystals missed measurements by more, nearly always falling short, and sometimes had the wrong sign.", "The highest power factor is sought among the dopings of 10¹⁷ to 10²¹ per cm³ that give the coefficient the carriers' own sign, and leave the Fermi level within 0.5 eV of the gap.", "Doping only moves the Fermi level in the static crystal's bands, which is crude at 10²¹ per cm³. Phonon drag and polarons are left out, and whether the crystal can be so doped or so heated isn't calculated.", "The remaining notes are on the crystal's structure and ground state.", "A real form can lie above another if it is made at high pressure or temperature. DFT can also misrank two forms, as r²SCAN puts rutile above anatase, and hcp Co above bcc.", "The gap in r²SCAN is typically 20 to 30% too narrow, by our tests."], "caution": "The crystal's structure or ground state is in some doubt; see the notes after the results.", "structure": {"origin_choice": 2, "cell": {"a": 6.708, "c": 4.841}, "sites": [["Li", "2a", 0.75, 0.25, 0.75], ["Li", "4d", 0.25, 0.25, 0.1696], ["Li", "8f", 0.0136, 0.9864, 0.25], ["V", "2b", 0.75, 0.25, 0.25], ["N", "8g", 0.25, 0.5251, 0.9623]], "relaxed_in": "r²SCAN", "starting_structure": "a measured one from the Crystallography Open Database"}, "values": {"net_doping_per_cm3": [1e+18, 1e+19, 1e+20, 1e+21], "seebeck_coefficient_microvolt_per_K": {"300 K": [-584, -386, -193, -48], "600 K": [-661, -463, -266, -94], "900 K": [-708, -509, -312, -130]}, "seebeck_coefficient_with_scattering_by_density_of_states_microvolt_per_K": {"300 K": [-554, -356, -167, -26], "600 K": [-626, -428, -232, -59], "900 K": [-666, -468, -270, -84]}, "seebeck_coefficient_by_axis_microvolt_per_K": {"a": {"300 K": [-580, -382, -189, -47], "600 K": [-656, -458, -262, -92], "900 K": [-703, -505, -308, -126]}, "c": {"300 K": [-604, -406, -211, -53], "600 K": [-678, -480, -282, -102], "900 K": [-723, -525, -327, -142]}}, "conductivity_over_relaxation_time_1e18_per_ohm_m_s": {"300 K": [0.016, 0.16, 1.6, 16], "600 K": [0.016, 0.16, 1.7, 16], "900 K": [0.016, 0.16, 1.6, 15]}, "conductivity_over_relaxation_time_by_axis_1e18_per_ohm_m_s": {"a": {"300 K": [0.02, 0.2, 2.0, 19], "600 K": [0.019, 0.19, 1.9, 18], "900 K": [0.019, 0.19, 1.8, 17]}, "c": {"300 K": [0.0088, 0.089, 0.96, 12], "600 K": [0.011, 0.11, 1.1, 12], "900 K": [0.011, 0.11, 1.1, 12]}}, "fermi_level_above_the_conduction_band_bottom_eV": {"300 K": [-0.11, -0.05, 0.02, 0.19], "600 K": [-0.28, -0.16, -0.03, 0.18], "900 K": [-0.46, -0.28, -0.09, 0.16]}, "conductivity_mass_in_electron_masses": {"300 K": [1.8, 1.8, 1.7, 1.7], "600 K": [1.7, 1.7, 1.7, 1.8], "900 K": [1.8, 1.8, 1.8, 1.9]}, "seebeck_mass_in_electron_masses": {"300 K": [2.0, 2.0, 2.0, 1.6], "600 K": [1.8, 1.8, 1.8, 1.7], "900 K": [1.8, 1.8, 1.7, 1.7]}, "highest_power_factor_over_relaxation_time_1e10_W_per_m_K2_s": {"300 K": 6.5, "600 K": 16, "900 K": 26}, "doping_at_that_power_factor_per_cm3": {"300 K": 2e+20, "600 K": 4e+20, "900 K": 7e+20}, "seebeck_coefficient_at_that_power_factor_microvolt_per_K": {"300 K": -143, "600 K": -150, "900 K": -152}, "gap_of_these_bands_eV": 3.47}, "ground_state": {"method": "r²SCAN", "program": "dft", "energy_above_hull_meV_per_atom": 8, "magnetic_order": "none"}, "notes_on_the_results": {"notes": ["The bands are r²SCAN's, corrected by a fit to HSE06's own levels at 59 k-points. Near the edges the fit misses a point that is left out of it by about 22 meV, on average.", "The bands have a gap of 3.47 eV, against a gap of 2.62 eV in r²SCAN with spin–orbit coupling.", "Within 0.3 eV of their bottom, the conduction bands have minima at Γ (one valley).", "The remaining notes are on the crystal's structure and ground state.", "The crystal lies 8 meV per atom above another structure of this formula, in space group Pa-3."]}, "run_times": {"this_property": ["r²SCAN+SOC single point with band energies, 3 runs (24 atoms, 48 k-points): from 7 s (bands at 7 k-points) to 17 s (bands at 52 k-points) on 16 vCPUs (AMD EPYC), summing to 35 s.", "Gaussian-process model of a hybrid's correction to the bands, 4 runs: 1 to 2 s each on 4 vCPUs (AMD EPYC), summing to 5 s.", "HSE06+SOC single point with band energies, 3 runs (24 atoms, 16 k-points, light settings): from 95 s (bands at 20 k-points) to 1.9 min (bands at 16 k-points) on 16 vCPUs (AMD EPYC), summing to 5.2 min.", "BoltzTraP2, band interpolation and Boltzmann transport (24 atoms, 13 bands, 55 irreducible k-points): 4 s on 4 vCPUs (AMD EPYC).", "BoltzTraP2, band interpolation and search for valleys (24 atoms, 13 bands, 55 irreducible k-points): 2 s on 4 vCPUs (AMD EPYC).", "Together these used 94 vCPU-minutes."]}}